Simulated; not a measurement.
{"formula": "Ca2V(HPO4)2(PO4)·H2O", "space_group": "C2/c", "property": "surface energy and band edges", "of": {"face": "(0 1 1)", "termination": "O (out of 5 O), with H (out of H2PO) at 0.18 Å, O (out of CaO2) at 0.88 Å, half a plane of P2O4 at 1.27 Å, CaO (out of CaO2) at 1.68 Å, CaHO at 1.82 Å, HPO (out of H2PO) at 2.37 Å, 4 O (out of 5 O) at 2.56 Å and P at 2.72 Å beneath it as cut"}, "method": {"name": "r²SCAN+U (U = 1 eV on V) on a slab", "program": "dft"}, "notes": ["The cut isn't flat, but goes round some atoms.", "The cut breaks 12.1 Ca–O (2.36 to 2.95 Å) and 4.5 V–O (1.97 to 2.07 Å) bonds per nm², besides 3.0 H···O (1.78 Å) hydrogen bonds, for the two new faces together.", "The slab is bare and stoichiometric. A learned potential (PET-OMat) chose its cut and starting positions, from which r²SCAN+U relaxed it, with its middle held.", "The remaining notes are on the crystal's structure and ground state.", "In our tests on oxides, the gap in r²SCAN with a U missed measured ones by 0.5 eV on average, and was about as often too wide as too narrow.", "r²SCAN+U can choose the wrong magnetic order, or give one to a crystal that really has none."], "caution": "Some of these results are doubtful; see the notes after them.", "values": {"surface_energy_J_per_m2": null, "ionisation_energy_eV": null, "electron_affinity_eV": null}, "structure": {"cell": {"a": 7.499, "b": 15.507, "c": 9.109, "beta": 113.15}, "sites": [["Ca", "8f", 0.2277, 0.0089, 0.937], ["V", "4c", 0.25, 0.25, 0], ["H", "8f", 0.0785, 0.1362, 0.2115], ["H", "8f", 0.1156, 0.3052, 0.4521], ["P", "4e", 0, 0.6035, 0.25], ["P", "8f", 0.1714, 0.1515, 0.6507], ["O", "4e", 0, 0.0998, 0.25], ["O", "8f", 0.0396, 0.2238, 0.5524], ["O", "8f", 0.0357, 0.452, 0.6272], ["O", "8f", 0.0874, 0.0606, 0.6194], ["O", "8f", 0.1571, 0.3558, 0.4083], ["O", "8f", 0.1869, 0.3433, 0.8416], ["O", "8f", 0.2524, 0.334, 0.1683]], "relaxed_in": "r²SCAN+U (U = 1 eV on V)", "starting_structure": "a measured one from the Crystallography Open Database", "slab": {"atoms": 230, "thickness_A": 18.4, "surface_cell": {"a": 7.5, "b": 17.98, "gamma": 78.5}}}, "ground_state": {"method": "r²SCAN+U", "program": "dft", "energy_above_hull_meV_per_atom": 6, "magnetic_order": "ferromagnetic", "kind_of_order_is_decided_in_this_method": false}, "notes_on_the_results": {"notes": ["More than 3.5 Å below the face, neighbouring atoms move 1.4 Å against each other as the slab relaxes, so it may no longer be a piece of this crystal. So its figures are unreliable, and none is given as a value.", "In the slab's middle, the orbitals that have a U started from the crystal's own filling. Near its faces they went on from a thinner slab's, which had started from that too. The free atoms were slightly shaken. Some or all of the outer V ions ended in another filling than the crystal's. The outer ions' other fillings weren't searched, and one may lie lower.", "The remaining notes are on the crystal's structure and ground state.", "The magnetic order is undecided, since the lowest states are too close to rank with confidence."], "on_the_method": {"known_error": "None applies, since it gives no value."}}, "run_times": {"this_property": ["The learned potential PET-OMat, first guess at the structure, which DFT may not use (46 atoms): 19 s on 4 vCPUs (AMD EPYC).", "The learned potential PET-OMat, screening and relaxations of candidate slabs, 6 runs: from 10 s (at most 96 atoms) to 16 min (at most 200 atoms, 7 faces) on 16 vCPUs, summing to 44 min.", "r²SCAN+U relaxation in a fixed cell, 8 runs (spin-polarised): from 59 s (46 atoms, 36 k-points, 7 steps) to 16 min (230 atoms, 3 k-points, cell with vacuum, 14 steps) on 16 vCPUs, summing to 36 min.", "r²SCAN+U single point, 12 runs (spin-polarised): from 14 s (46 atoms, 36 k-points) to 14 min (138 atoms, 40 k-points, cell with vacuum) on 16 vCPUs, summing to 44 min.", "r²SCAN+U single point with band energies, 2 runs (spin-polarised): 17 s (46 atoms, 20 k-points, bands at 1 k-point) and 15 min (230 atoms, 6 k-points, bands at 17 k-points, cell with vacuum) on 16 vCPUs.", "HSE06 single point (46 atoms, 20 k-points, spin-polarised): 73 s on 16 vCPUs (AMD EPYC).", "Together these used 38 vCPU-hours.", "These runs were for 5 cuts of its faces together."]}}